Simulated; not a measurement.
{"formula": "C10H15Br2Cl3O", "space_group": "P2_1", "property": "band gap", "method": {"name": "HSE06, without phonons or spin–orbit coupling, but for the values that name the coupling", "program": "dft", "known_error": "In our tests on crystals of molecules or rare-gas atoms, HSE06's gap was 2 to 4.6 eV narrower than our G₀W₀'s and 3.8 narrower than one measured band gap, though 0.3 above one edge of absorption."}, "notes": ["Coordinates of k are in the reciprocal axes of the conventional cell."], "values": {"band_gap_eV": 5.26, "gap_type": "indirect", "valence_top_at": "zone-boundary point k = (0.5, 0, −0.5)", "conduction_bottom_at": "Γ", "least_direct_gap_eV": 5.32, "least_direct_gap_at": "Γ", "band_gap_with_spin_orbit_eV": 5.26}, "structure": {"cell": {"a": 11.127, "b": 6.122, "c": 11.63, "beta": 115.85}, "sites": [["C", "2a", 0.0165, 0, 0.3201], ["C", "2a", 0.1138, 0.5291, 0.7987], ["C", "2a", 0.1651, 0.3133, 0.8718], ["C", "2a", 0.2139, 0.1547, 0.8017], ["C", "2a", 0.2672, 0.3554, 0.01], ["C", "2a", 0.3271, 0.1536, 0.0908], ["C", "2a", 0.3878, 0.5499, 0.6063], ["C", "2a", 0.4033, 0.21, 0.2316], ["C", "2a", 0.4159, 0.8123, 0.3058], ["C", "2a", 0.4834, 0.0269, 0.3136], ["H", "2a", 0.0147, 0.8684, 0.3819], ["H", "2a", 0.0468, 0.8032, 0.8377], ["H", "2a", 0.1007, 0.9832, 0.2971], ["H", "2a", 0.1384, 0.1232, 0.705], ["H", "2a", 0.1915, 0.5816, 0.77], ["H", "2a", 0.2221, 0.4621, 0.0552], ["H", "2a", 0.2425, -0.0012, 0.8517], ["H", "2a", 0.2475, 0.0373, 0.0769], ["H", "2a", 0.3017, 0.2246, 0.796], ["H", "2a", 0.3284, 0.833, 0.3244], ["H", "2a", 0.3282, 0.4191, 0.5458], ["H", "2a", 0.3813, 0.7411, 0.2105], ["H", "2a", 0.3964, 0.0732, 0.0606], ["H", "2a", 0.466, 0.3529, 0.2443], ["H", "2a", 0.483, 0.6964, 0.3754], ["O", "2a", 0.1012, 0.6801, 0.8838], ["Br", "2a", 0.01, 0.1807, 0.8932], ["Br", "2a", 0.0566, 0.2662, 0.4257], ["Cl", "2a", 0.283, 0.2983, 0.2917], ["Cl", "2a", 0.297, 0.7896, 0.5848], ["Cl", "2a", 0.4035, 0.5199, 0.007]], "relaxed_in": "r²SCAN+rVV10", "starting_structure": "a measured one from the Crystallography Open Database"}, "ground_state": {"method": "r²SCAN+rVV10", "program": "dft", "energy_above_hull_meV_per_atom": 138, "band_gap_eV": 4.27, "magnetic_order": "none"}, "notes_on_the_results": {"notes": ["Spin–orbit coupling doesn't change the gap in r²SCAN on this structure, and so is taken not to change HSE06's."]}, "run_times": {"this_property": ["HSE06 single point with band energies (62 atoms, 9 k-points, bands at 7 k-points): 35 s on 16 vCPUs (Intel Xeon).", "r²SCAN single point, 2 runs (62 atoms): 10 s (16 k-points) and 34 s (54 k-points) on 16 vCPUs.", "r²SCAN single point with band energies, 3 runs (62 atoms, 16 k-points): from 17 s (bands at 11 k-points) to 53 s (bands at 47 k-points) on 16 vCPUs (Intel Xeon), summing to 1.7 min.", "r²SCAN+SOC single point with band energies (62 atoms, 16 k-points, with a search for the band edges over many further k-points): 4.3 min on 16 vCPUs (Intel Xeon).", "Together these used 1.9 vCPU-hours.", "Of these, the runs added for a study of the band edges with spin–orbit coupling (methods run: r²SCAN, r²SCAN+SOC) used 1.8 vCPU-hours.", "A calculation may also rest on runs that weren't added for it."]}}